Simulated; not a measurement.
{"formula": "NaPd3O4", "space_group": "Pm-3n", "property": "orbital make-up of the electronic states", "method": {"name": "r²SCAN, with Löwdin's projections of the states", "program": "our DFT code", "known_error": "In our tests on 61 crystals, our DFT code and VASP agreed within 0.05 eV on a centre and 1 point on a share nine times in ten, but another choice of orbitals often changes a share by 10 to 60% of itself, and typically moves a centre by 0.1 eV, or by 0.3 for an early metal's d and 0.7 for a metal's p."}, "notes": ["Our DFT code projects the states on free atoms' orbitals, made orthogonal by Löwdin's method, and our own script averages over energy, so counts and shares are approximate.", "A shell's centre is the mean energy of the middle 80% of its filled states, over all its element's atoms, and its marks are the means around their 10% and 90% points. Its count includes its share of the bonds, so a formally empty shell has one too.", "What a shell has below the lowest energy that is counted, as in the 2s bands of N, O and F, is left out, so its count can be short.", "Energies are from the Fermi level, and states are counted down to −12 eV. A shell may have gaps between its marks, so its centre is a mean and needn't be a level. Weight in a distant band can pull a mark far out, and the centre too.", "Densities of states are of both spins, and are converged to about 5%, except beside narrow peaks and in dips. Those at the Fermi level are averaged over about 0.1 eV, so beside a steep edge they take in its tail.", "The rest of the states lies in shells that aren't named, such as most elements' outer s, or in no orbital, as between the atoms. Most metals' empty p shells aren't projected on, so their neighbours' counts and shares take in part of that weight."], "values": {"filled_shells": {"Pd 4d": {"electrons_per_atom": 8.4, "centre_eV": -2.96, "lower_mark_eV": -6.2, "upper_mark_eV": -0.7}, "O 2p": {"electrons_per_atom": 4.9, "centre_eV": -3.86, "lower_mark_eV": -6.6, "upper_mark_eV": -0.7}}, "states_at_the_fermi_level_per_eV_per_atom": 0.31, "mean_states_per_eV_per_atom_in_ranges_from_the_fermi_level": {"−1.5 to 0 eV": 0.85, "−0.3 to 0 eV": 0.44, "0 to 0.3 eV": 0.31, "0 to 1.5 eV": 0.15}, "shares_at_the_fermi_level_percent": {"Pd 4d": 68, "O 2p": 23, "the rest": 9}, "states_at_the_fermi_level_per_eV_per_atom_of_its_element": {"Pd 4d": 0.57, "O 2p": 0.14}}, "structure": {"cell": {"a": 5.666}, "sites": [["Na", "2a", 0, 0, 0], ["Pd", "6c", 0.25, 0, 0.5], ["O", "8e", 0.25, 0.25, 0.25]], "relaxed_in": "r²SCAN", "starting_structure": "a calculated one from the Materials Project"}, "ground_state": {"method": "r²SCAN", "program": "our DFT code", "energy_above_hull_meV_per_atom": 0, "magnetic_order": "none"}, "notes_on_the_results": {"notes": ["Within 1.5 eV of the Fermi level the density of states, per eV and atom and averaged over about 0.1 eV, is highest (1.60) at −0.70 eV. It stays above half of that from −1.03 to −0.33 eV. Within 1.5 eV of the Fermi level it is lowest (0.046) at +0.75 eV."]}, "run_times": {"this_property": ["Our DFT code, r²SCAN single point with density of states (16 atoms, 7×7×7 k-mesh, 12×12×12 k-mesh for the density of states): 8 s on 16 vCPUs (AMD EPYC)."]}}